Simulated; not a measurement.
{"series": "the step H in the O vacancy → the vacancy + H on a nearby anion, in a cell of charge +1, at the O vacancy of amorphous Al₂O₃ in a stack of Al₂O₃ on As-terminated GaAs(001), by its depth at interface 1, the upper As-terminated (001) face of GaAs under Al₂O₃", "what_changes": "its depth, and with it the local bonds and strain, which differ from site to site", "about": "These values are gathered from the members' own records, and the series may have further members that aren't given here. A pair of members is compared in the methods that have both. The methods disagree on it if two put it in opposite orders, each by more than any stated margin, and it's otherwise too close to tell if one is within that margin. Signs are counted likewise. A percentage is null where the mean size is within the margin. Agreement between methods doesn't show that they're right.", "quantities": [{"quantity": "the barrier from the start, in eV", "methods_and_checks": ["Plane-wave PAW DFT, with waves that fade out about a cutoff of 510 eV and end at 561, the one k-point (¼, ¼, ¼) and 0.01 eV of Gaussian smearing. A learned potential proposed each route, and r²SCAN and HSE06 each relaxed its ends and its elastic band, unless a member's note says otherwise. The other hybrids are single points on HSE06's path, and the other functionals on r²SCAN's. Each member has its own lowest route, so the partner atoms can differ, as well as what the series changes. A route has a start and an end. Each is this route's own local minimum, with the reactants or the products side by side, and their lowest form can lie well under it. Against 10 measured activation energies of H₂'s reaction with dangling bonds and of the H's loss, with zero-point terms, HSE06 was 0.35 eV off on average (16% of their size). That missed our marks, but beat predicting no change between like cases. The others' mean misses were: HISS 0.36 eV (17%), r²SCAN 0.39 eV (18%). At the Si and Ge of a channel, its barriers counted from H₂ in the gas were on average 0.33 eV too low (21%), and its energies to free an H atom 0.48 eV too high (18%). Some of the measured barriers count from H₂ dissolved in the oxide, which could move that first error by 0.1 eV (6%) either way. Those are all in Si, SiGe, SiC or SiO₂, and no other material's, passivant's or step's energy was checked. On Al₂O₃ on As-terminated GaAs(001): Its faces' As was allowed to bond to the film's metal but not to O, which sets a large dipole. Eight As atoms there are threefold. In HSE06 the film's bands, and probably its defects' levels with them, lie 1.0 eV lower against the channel than on a cation-terminated (001) face, and the barrier for electrons is 0.4 eV in place of 1.4. Measured barriers are nearer the latter."], "members": [{"member": "at a depth of 1.8 Å (O189, which was bonded to three Al)", "HSE06": 1.98, "HISS": 2.29, "r²SCAN": 2.01}, {"member": "at a depth of 2.2 Å (O193, which was bonded to four Al)", "note": "In HSE06 the program warned that an end may lie above its minimum, which would make the barrier from it too low. In HSE06 the path passes a well of at least 0.44 eV, so it is more than one step, and only one of its tops was climbed. In r²SCAN the path passes a well of at least 0.34 eV, so it is more than one step, and only one of its tops was climbed.", "HSE06": 1.94, "HISS": 2.26, "r²SCAN": 2.01}, {"member": "at a depth of 2.5 Å (O218, which was bonded to three Al)", "note": "In r²SCAN another route's end, with the products placed otherwise, lies 0.18 eV under this one's, so the barrier from there is that much higher.", "HSE06": 2.11, "HISS": 2.31, "r²SCAN": 2.15}, {"member": "at a depth of 5.9 Å (O166, which was bonded to three Al)", "note": "In HSE06 and r²SCAN an atom over 5 Å away moves by over 0.4 Å between the ends, so the energies may include a change in the stack itself. In r²SCAN another route's end, with the products placed otherwise, lies 1.04 eV under this one's, so the barrier from there is that much higher.", "HSE06": 2.63, "HISS": 2.87, "r²SCAN": 2.68}], "agreement": {"margin": 0.05, "all methods": {"on_each_member's_sign": {"agree": 4, "disagree": 0}, "on_each_pair's_order": {"agree": 3, "disagree": 0, "too_close_to_tell": 3}}, "HISS against HSE06": {"on_each_member's_sign": {"agree": 4, "disagree": 0}, "on_each_pair's_order": {"agree": 3, "disagree": 0, "too_close_to_tell": 3}, "mean_difference": 0.268, "mean_absolute_difference_as_percent_of_the_mean_size": 12.4, "mean_absolute_difference_in_changes_between_members_as_percent_of_their_mean_size": 19.5}, "r²SCAN against HSE06": {"on_each_member's_sign": {"agree": 4, "disagree": 0}, "on_each_pair's_order": {"agree": 5, "disagree": 0, "too_close_to_tell": 1}, "mean_difference": 0.0475, "mean_absolute_difference_as_percent_of_the_mean_size": 2.2, "mean_absolute_difference_in_changes_between_members_as_percent_of_their_mean_size": 5.9}}}, {"quantity": "the reverse barrier, in eV", "methods_and_checks": ["Plane-wave PAW DFT, with waves that fade out about a cutoff of 510 eV and end at 561, the one k-point (¼, ¼, ¼) and 0.01 eV of Gaussian smearing. A learned potential proposed each route, and r²SCAN and HSE06 each relaxed its ends and its elastic band, unless a member's note says otherwise. The other hybrids are single points on HSE06's path, and the other functionals on r²SCAN's. Each member has its own lowest route, so the partner atoms can differ, as well as what the series changes. A route has a start and an end. Each is this route's own local minimum, with the reactants or the products side by side, and their lowest form can lie well under it. Against 10 measured activation energies of H₂'s reaction with dangling bonds and of the H's loss, with zero-point terms, HSE06 was 0.35 eV off on average (16% of their size). That missed our marks, but beat predicting no change between like cases. The others' mean misses were: HISS 0.36 eV (17%), r²SCAN 0.39 eV (18%). At the Si and Ge of a channel, its barriers counted from H₂ in the gas were on average 0.33 eV too low (21%), and its energies to free an H atom 0.48 eV too high (18%). Some of the measured barriers count from H₂ dissolved in the oxide, which could move that first error by 0.1 eV (6%) either way. Those are all in Si, SiGe, SiC or SiO₂, and no other material's, passivant's or step's energy was checked. On Al₂O₃ on As-terminated GaAs(001): Its faces' As was allowed to bond to the film's metal but not to O, which sets a large dipole. Eight As atoms there are threefold. In HSE06 the film's bands, and probably its defects' levels with them, lie 1.0 eV lower against the channel than on a cation-terminated (001) face, and the barrier for electrons is 0.4 eV in place of 1.4. Measured barriers are nearer the latter."], "members": [{"member": "at a depth of 1.8 Å (O189, which was bonded to three Al)", "HSE06": 0.97, "HISS": 1.07, "r²SCAN": 0.81}, {"member": "at a depth of 2.2 Å (O193, which was bonded to four Al)", "note": "In HSE06 the program warned that an end may lie above its minimum, which would make the barrier from it too low. In HSE06 the path passes a well of at least 0.44 eV, so it is more than one step, and only one of its tops was climbed. In r²SCAN the path passes a well of at least 0.34 eV, so it is more than one step, and only one of its tops was climbed.", "HSE06": 0.43, "HISS": 0.5, "r²SCAN": 0.37}, {"member": "at a depth of 2.5 Å (O218, which was bonded to three Al)", "note": "In r²SCAN another route's end, with the products placed otherwise, lies 0.18 eV under this one's, so the barrier from there is that much higher.", "HSE06": 0.69, "HISS": 0.8, "r²SCAN": 0.58}, {"member": "at a depth of 5.9 Å (O166, which was bonded to three Al)", "note": "In HSE06 and r²SCAN an atom over 5 Å away moves by over 0.4 Å between the ends, so the energies may include a change in the stack itself. In r²SCAN another route's end, with the products placed otherwise, lies 1.04 eV under this one's, so the barrier from there is that much higher.", "HSE06": 0.94, "HISS": 0.97, "r²SCAN": 0.82}], "agreement": {"margin": 0.05, "all methods": {"on_each_member's_sign": {"agree": 4, "disagree": 0}, "on_each_pair's_order": {"agree": 5, "disagree": 0, "too_close_to_tell": 1}}, "HISS against HSE06": {"on_each_member's_sign": {"agree": 4, "disagree": 0}, "on_each_pair's_order": {"agree": 5, "disagree": 0, "too_close_to_tell": 1}, "mean_difference": 0.0775, "mean_absolute_difference_as_percent_of_the_mean_size": 10.2, "mean_absolute_difference_in_changes_between_members_as_percent_of_their_mean_size": 14.4}, "r²SCAN against HSE06": {"on_each_member's_sign": {"agree": 4, "disagree": 0}, "on_each_pair's_order": {"agree": 5, "disagree": 0, "too_close_to_tell": 1}, "mean_difference": -0.112, "mean_absolute_difference_as_percent_of_the_mean_size": 14.9, "mean_absolute_difference_in_changes_between_members_as_percent_of_their_mean_size": 16.6}}}, {"quantity": "the reaction energy, in eV", "methods_and_checks": ["Plane-wave PAW DFT, with waves that fade out about a cutoff of 510 eV and end at 561, the one k-point (¼, ¼, ¼) and 0.01 eV of Gaussian smearing. A learned potential proposed each route, and r²SCAN and HSE06 each relaxed its ends and its elastic band, unless a member's note says otherwise. The other hybrids are single points on HSE06's path, and the other functionals on r²SCAN's. Each member has its own lowest route, so the partner atoms can differ, as well as what the series changes. A route has a start and an end. Each is this route's own local minimum, with the reactants or the products side by side, and their lowest form can lie well under it. Against 10 measured activation energies of H₂'s reaction with dangling bonds and of the H's loss, with zero-point terms, HSE06 was 0.35 eV off on average (16% of their size). That missed our marks, but beat predicting no change between like cases. The others' mean misses were: HISS 0.36 eV (17%), r²SCAN 0.39 eV (18%). At the Si and Ge of a channel, its barriers counted from H₂ in the gas were on average 0.33 eV too low (21%), and its energies to free an H atom 0.48 eV too high (18%). Some of the measured barriers count from H₂ dissolved in the oxide, which could move that first error by 0.1 eV (6%) either way. Those are all in Si, SiGe, SiC or SiO₂, and no other material's, passivant's or step's energy was checked. On Al₂O₃ on As-terminated GaAs(001): Its faces' As was allowed to bond to the film's metal but not to O, which sets a large dipole. Eight As atoms there are threefold. In HSE06 the film's bands, and probably its defects' levels with them, lie 1.0 eV lower against the channel than on a cation-terminated (001) face, and the barrier for electrons is 0.4 eV in place of 1.4. Measured barriers are nearer the latter."], "members": [{"member": "at a depth of 1.8 Å (O189, which was bonded to three Al)", "HSE06": 1.02, "HISS": 1.21, "r²SCAN": 1.19}, {"member": "at a depth of 2.2 Å (O193, which was bonded to four Al)", "note": "In HSE06 the program warned that an end may lie above its minimum, which would make the barrier from it too low. In HSE06 the path passes a well of at least 0.44 eV, so it is more than one step, and only one of its tops was climbed. In r²SCAN the path passes a well of at least 0.34 eV, so it is more than one step, and only one of its tops was climbed.", "HSE06": 1.51, "HISS": 1.76, "r²SCAN": 1.64}, {"member": "at a depth of 2.5 Å (O218, which was bonded to three Al)", "note": "In r²SCAN another route's end, with the products placed otherwise, lies 0.18 eV under this one's, so the barrier from there is that much higher.", "HSE06": 1.41, "HISS": 1.5, "r²SCAN": 1.57}, {"member": "at a depth of 5.9 Å (O166, which was bonded to three Al)", "note": "In HSE06 and r²SCAN an atom over 5 Å away moves by over 0.4 Å between the ends, so the energies may include a change in the stack itself. In r²SCAN another route's end, with the products placed otherwise, lies 1.04 eV under this one's, so the barrier from there is that much higher.", "HSE06": 1.7, "HISS": 1.9, "r²SCAN": 1.86}], "agreement": {"margin": 0.05, "all methods": {"on_each_member's_sign": {"agree": 4, "disagree": 0}, "on_each_pair's_order": {"agree": 6, "disagree": 0}}, "HISS against HSE06": {"on_each_member's_sign": {"agree": 4, "disagree": 0}, "on_each_pair's_order": {"agree": 6, "disagree": 0}, "mean_difference": 0.182, "mean_absolute_difference_as_percent_of_the_mean_size": 12.9, "mean_absolute_difference_in_changes_between_members_as_percent_of_their_mean_size": 22.9}, "r²SCAN against HSE06": {"on_each_member's_sign": {"agree": 4, "disagree": 0}, "on_each_pair's_order": {"agree": 6, "disagree": 0}, "mean_difference": 0.155, "mean_absolute_difference_as_percent_of_the_mean_size": 11.0, "mean_absolute_difference_in_changes_between_members_as_percent_of_their_mean_size": 5.6}}}]}